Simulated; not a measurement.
{"formula": "Mg3Si6P8", "space_group": "P4_332", "property": "point defect", "of": {"defect": "Se on P's site", "site": ["P", "24e", 0.1117, 0.1374, 0.3757]}, "method": {"name": "DD-RSH-CAM supercell at one k-point, with the atoms held where r²SCAN left them after a search in PBEsol, and corrected for its size", "program": "VASP 6.6.1, with our DFT code for the band gap and the permittivities, and pydefect 0.10.1 for the correction", "known_error": "Seventeen donors' levels were 0.19 eV from measured ones on average, but the six deeper than 0.1 eV were 0.4 off and the worst 1.7."}, "notes": ["Only the nearest neighbours are listed, so longer bonds may be left out.", "The remaining notes are on the crystal's structure and ground state.", "The gap in r²SCAN is typically 20 to 30% too narrow, by our tests."], "structure": {"cell": {"a": 11.287}, "sites": [["Mg", "4a", 0.125, 0.125, 0.125], ["Mg", "8c", 0.4888, 0.4888, 0.4888], ["Si", "24e", 0.049, 0.3198, 0.4205], ["P", "8c", 0.3537, 0.3537, 0.3537], ["P", "24e", 0.1117, 0.1374, 0.3757]], "relaxed_in": "r²SCAN", "starting_structure": "a calculated one from the Open Quantum Materials Database"}, "values": {"host_band_gap_eV": 2.84, "stable_charges": [1, -1], "transition_levels": [{"charges": "+1/-1", "above_valence_band_eV": 2.17, "below_conduction_band_eV": 0.66}]}, "ground_state": {"method": "r²SCAN", "program": "our DFT code", "energy_above_hull_meV_per_atom": 8, "magnetic_order": "none"}, "notes_on_the_results": {"notes": ["Charges from +1 to −1 were calculated, in a supercell of 68 atoms whose images lie 11.3 Å apart. There, at one mean-value k-point, away from Γ, VASP relaxed 13 defect structures with PBEsol, and then, with r²SCAN, the best at each charge that the defect held. A relaxation stops, often at its first step in the second functional, once it is predicted to gain under 4 meV more in the first or 8 meV in the second, and that gain is counted. One that runs out of steps may have up to 50 meV left. The size correction (after Kumagai and Oba) uses a static permittivity of 10.9. Of two sites it is on the one that is lowest at a charge of +1, by 0.54 eV in PBEsol. Its other charges were started only there, and on another site its levels may differ.", "VASP then ran DD-RSH-CAM on three of the defect's structures and on the perfect cell, with the atoms held. Those are the states that were stable in r²SCAN or might become so, and the hybrid hasn't tested any other charge. The valence-band top is the perfect cell's highest level, moved by r²SCAN's step from its k-point to the true top, and the gap of 2.8 eV is DD-RSH-CAM's by our DFT code. DD-RSH-CAM's share of exact exchange falls from 100% at short range to 12% at long range, which is the inverse of the crystal's electronic permittivity, and is half way between at 0.4 Å.", "As the Fermi level rises through the gap, the defect's charge goes from +1 to −1. (+1/−1) lies 2.17 eV above the valence-band top and 0.66 eV below the conduction-band bottom. It takes more than one electron at once (negative U), and there the charge 0 lies 0.22 eV higher.", "Counting from the valence-band top, the study from r²SCAN's energies, in HSE06's gap of 2.7 eV, has (+1/−1) at 2.09 eV. That puts (+1/−1) 0.59 eV below HSE06's conduction-band bottom.", "At a charge of +1, it has 2 Si at 2.36 Å and 1 Mg at 2.63 Å, where P had 2 Si at 2.23 Å and 1 Mg at 2.51 Å. At a charge of −1, it has 1 Si at 2.28 Å and 2 Mg at 2.54 to 2.68 Å, where P had 2 Si at 2.23 Å and 2 Mg at 2.51 to 2.84 Å (of which 1 Si is now 3.29 Å away), and lies 1.1 Å off the site."]}, "run_times": {"this_property": ["Our DFT code, r²SCAN DFPT permittivity and Born charges with their ground state (68 atoms, 3×3×3 k-mesh, further k-points of its own for the field's response): 82 s on 16 vCPUs (Intel Xeon).", "Our DFT code, RPA@r²SCAN dielectric matrix at one q-point with its ground state (68 atoms, 1 k-point, 5,999 empty bands, 100 eV screening cutoff): 19 min on 16 vCPUs (Intel Xeon).", "Our DFT code, DD-RSH-CAM single point (68 atoms, 4 k-points): 1.8 min on 32 vCPUs (AMD EPYC).", "Our DFT code, DD-RSH-CAM's screened stand-in single point with band energies (68 atoms, 4 k-points, bands at 3 k-points): 3.5 min on 32 vCPUs (AMD EPYC).", "Our DFT code, r²SCAN single point (68 atoms, 2×2×2 k-mesh): 41 s on 4 vCPUs (Intel Xeon).", "Our DFT code, HSE06 single point with band energies (68 atoms, 4 k-points, bands at 3 k-points): 6.2 min on 32 vCPUs (Intel Xeon).", "Our DFT code, r²SCAN single point with band energies (68 atoms, 3×3×3 k-mesh, bands at 4 k-points): 40 s on 16 vCPUs (Intel Xeon).", "Our DFT code, r²SCAN DFPT Γ-point phonons, permittivity and Born charges with their ground state (68 atoms, 3×3×3 k-mesh, further k-points of its own for the field's response): 6.9 min on 16 vCPUs (Intel Xeon).", "pydefect, finite-size charge corrections, 14 runs: 2 to 4 s each on 4 vCPUs, summing to 31 s.", "Its runs, timed or not, include those on the perfect crystal, and the semilocal search for the defect's structures."]}}